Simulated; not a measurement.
{"formula": "Sr2ZnSbAs", "space_group": "Cmc2_1", "property": "band gap under pressure", "method": {"name": "r²SCAN+rVV10, from cells of slightly less and more volume with the shape and atoms relaxed, at 0 K", "program": "dft", "known_error": "In our tests of r²SCAN on nine mostly stiff crystals without moments, the gap's dE/d ln V was on average 1.0 eV from the measured one and its dE/dP 7 meV per GPa, though a soft crystal's error per GPa can be many times that."}, "notes": ["The slopes leave out spin–orbit coupling, which can change them."], "caution": "The crystal's structure or ground state is in some doubt; see the notes after the results.", "structure": {"cell": {"a": 4.46, "b": 16.571, "c": 7.904}, "sites": [["Sr", "4a", 0, 0.0339, 0], ["Sr", "4a", 0, 0.2193, 0.3568], ["Zn", "4a", 0, 0.409, 0.1536], ["Sb", "4a", 0, 0.429, 0.7935], ["As", "4a", 0, 0.1625, 0.728]], "relaxed_in": "r²SCAN+rVV10", "starting_structure": "a calculated one from the Open Quantum Materials Database"}, "values": {"gap_slope_with_pressure_meV_per_GPa": 40.2, "gap_slope_with_log_volume_eV": -1.75, "least_direct_gap_slope_with_log_volume_eV": -1.75, "hydrostatic_bulk_modulus_GPa": 43.6}, "ground_state": {"method": "r²SCAN+rVV10", "program": "dft", "energy_above_hull_meV_per_atom": 23, "band_gap_eV": 0.48, "band_gap_with_spin_orbit_eV": 0.42, "magnetic_order": "none"}, "notes_on_the_results": {"notes": ["With 2% less and more volume (steps of 0.02 in ln V), and the shape and atoms relaxed, the pressure changes by +0.91 and −0.83 GPa, which is a bulk modulus of 43.6 GPa. Each 1% of volume changes a by 0.23%, b by 0.39% and c by 0.39%.", "The r²SCAN+rVV10 gap changes by +33 meV when squeezed and by −37 meV when stretched, so dE/d ln V is −1.75 eV and dE/dP is 40.2 meV per GPa.", "The gap stays direct, so the least direct gap has nearly the same slope.", "The remaining notes are on the crystal's structure and ground state.", "In r²SCAN+rVV10, a gap as narrow as this crystal's is often half the real one, or less."]}, "run_times": {"this_property": ["r²SCAN+rVV10 relaxation in a fixed cell, 6 runs (10 atoms, 160 k-points): from 15 s (3 steps) to 35 s (4 steps) on 16 vCPUs (AMD EPYC), summing to 2.2 min.", "r²SCAN+rVV10 single point with band energies, 3 runs (10 atoms, 80 k-points, bands at 26 k-points): 21 to 23 s each on 4 vCPUs (AMD EPYC), summing to 65 s.", "Together these used 39 vCPU-minutes."]}}